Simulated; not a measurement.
{"formula": "Zr4GeN2", "space_group": "Cmcm", "property": "electric field gradients and quadrupole couplings", "method": {"name": "r²SCAN", "program": "dft", "known_error": "In our tests on 74 crystals, 83 quadrupole couplings of various elements lay typically 10% from the measured ones, and within 25% four times in five, though small ones can be far off."}, "notes": ["The gradients are for atoms at rest. Vzz is the tensor's principal value of largest size. A coupling is the size of eQVzz/h, for the isotope's tabulated quadrupole moment Q (Stone, IAEA, INDC(NDS)-0833, 2021). A site's number counts its element's sites in the structure's order."], "caution": "Some of these results are doubtful; see the notes after them.", "structure": {"cell": {"a": 3.462, "b": 10.982, "c": 11.467}, "sites": [["Zr", "4a", 0, 0, 0], ["Zr", "4c", 0, 0.4246, 0.25], ["Zr", "8f", 0, 0.2638, 0.606], ["Ge", "4c", 0, 0.1101, 0.25], ["N", "8f", 0, 0.3671, 0.0628]], "relaxed_in": "r²SCAN", "starting_structure": "a calculated one from the Alexandria database"}, "values": {"sites": {"Zr1": {"Vzz_1e21_V_per_m2": 5.75, "asymmetry": 0.16, "isotope": "91Zr", "quadrupole_coupling_size_MHz": 24.5, "highest_NQR_line_MHz": 7.31}, "Zr2": {"Vzz_1e21_V_per_m2": 8.71, "asymmetry": 0.36, "isotope": "91Zr", "quadrupole_coupling_size_MHz": 37.1, "highest_NQR_line_MHz": 10.8}, "Zr3": {"Vzz_1e21_V_per_m2": -6.05, "asymmetry": 0.4, "isotope": "91Zr", "quadrupole_coupling_size_MHz": 25.7, "highest_NQR_line_MHz": 7.5}, "Ge": {"Vzz_1e21_V_per_m2": -4.8, "asymmetry": 0.47, "isotope": "73Ge", "quadrupole_coupling_size_MHz": 22.8, "highest_NQR_line_MHz": 3.73}, "N": {"Vzz_1e21_V_per_m2": -1.39, "asymmetry": 0.87, "Vzz_axis": "towards a neighbouring Zr", "isotope": "14N", "quadrupole_coupling_size_MHz": 0.689, "highest_NQR_line_MHz": 0.666}}}, "ground_state": {"method": "r²SCAN", "program": "dft", "energy_above_hull_meV_per_atom": 71, "magnetic_order": "none"}, "notes_on_the_results": {"notes": ["By Löwdin's projections, N's p orbital along the axis of Vzz holds 1.42 electrons, and the two across it 1.39 each on average. These counts move charge from anions to cations, so they compare only between sites with like neighbours, and to about 0.03 electron. In our tests an imbalance of under 0.2 electron followed the gradient poorly.", "At Zr1, Zr2, Zr3 and Ge, a coarser mesh of k-points may change the gradient by up to a quarter, or by 0.04 × 10²¹ V/m² where it is small.", "Where the asymmetry is near 1, Vzz's sign and axis say little."]}, "run_times": {"this_property": ["r²SCAN single point with electric field gradients, 2 runs (14 atoms): 11 s (450 k-points) and 18 s (864 k-points) on 16 vCPUs (AMD EPYC).", "r²SCAN single point (14 atoms, 450 k-points): 19 s on 16 vCPUs (AMD EPYC).", "Together these used 13 vCPU-minutes."]}}